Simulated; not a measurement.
{"formula": "NaPbTi2O6", "space_group": "C2/c", "property": "optical response and colour of a metal", "method": {"name": "r²SCAN", "program": "dft", "known_error": "In our tests on 21 metals, its reflectance near 633 nm missed the measured one by 4 percentage points in the median, but by 19 to 28 in copper, TiN and AuAl₂, and in an earlier test by 38 in VN."}, "notes": ["The spectrum is that of independent particles, without local fields or spin–orbit coupling. The free electrons' damping isn't calculated, but taken as 0.1 eV. The transitions between bands are smeared by 0.1 eV, and their lifetimes, which would smooth peaks and dips, are left out.", "A reflectance is a flat surface's at normal incidence, and the colour is that of its mirror reflection in daylight. They and ε are means over polarisations. The film is free-standing and has that mean ε, and the sunlight is AM1.5G. The sphere is far smaller than the wavelength, and a value for a range is a mean over photon energy.", "Correlation, which makes the electrons of a narrow d band heavier, is left out, so the real plasma energies are probably lower."], "caution": "The crystal's structure or ground state is in some doubt; see the notes after the results.", "values": {"unscreened_plasma_energy_of_free_electrons_eV": null, "polarisation_of_plasmon_and_onset": "none, as they are those of the mean ε", "lowest_plasmon_eV": null, "interband_onset_eV": null, "reflectance_percent": {"450 nm": 19, "550 nm": 16, "633 nm": 14, "650 nm": 14}, "permittivity_at_633_nm": {"ε1": 4.8, "ε2": 0.01}, "interband_ε2": {"0.5 eV": 1.8, "0.75 eV": 2.5, "1 eV": 0.03, "1.25 eV": 0.0, "1.5 eV": 0.0, "2 eV": 0.0, "3 eV": 1.3, "5 eV": 4.0}, "colour_CIELAB": {"L*": 47, "a*": -4, "b*": -4, "C*": 6}, "sunlight_absorbed_by_an_opaque_piece_percent": 84, "daylight_through_a_10_nm_film_percent": 92, "width_of_hyperbolic_range_eV": 0.49, "absorption_of_a_small_sphere_in_water_um2_per_um3": {"400 to 700 nm": 3.1, "700 to 1350 nm": 0.16}, "mean_interband_ε2_from_800_to_2500_nm": 0.76}, "structure": {"cell": {"a": 10.534, "b": 9.859, "c": 6.214, "beta": 111.44}, "sites": [["Na", "4e", 0, 0.2309, 0.25], ["Pb", "4e", 0, 0.5996, 0.25], ["Ti", "8f", 0.1931, 0.0828, 0.7286], ["O", "8f", 0.1186, 0.4182, 0.1487], ["O", "8f", 0.1332, 0.2496, 0.656], ["O", "8f", 0.1379, 0.0123, 0.9551]], "relaxed_in": "r²SCAN", "starting_structure": "a calculated one from the Alexandria database"}, "ground_state": {"method": "r²SCAN", "program": "dft", "energy_above_hull_meV_per_atom": 114, "magnetic_order": "none"}, "notes_on_the_results": {"notes": ["In this method it is a semimetal, whose few free carriers depend on how the Fermi level is smeared. Their plasma energy comes out about 0.7 eV (1.1 along c, 0.2 perpendicular to the bc plane and 0.1 along b), which is too rough to count as a value, and the plasmon gets none either.", "Up to 8 eV, the mean ε₂ of the transitions between bands has local peaks of 2.6 at 2.8 eV, 2.3 at 3.5 eV, 7.0 at 5.4 eV and 4.5 at 6.5 eV. It is already over 1 at 0.3 eV, the lowest energy that is looked at, so no onset is given. But it falls under 1 higher up. Counting only energies below 5 eV, it stays there longest from 0.86 eV, and that stretch ends at 2.52 eV.", "At 633 nm, depending on the polarisation, the reflectance runs from 11 to 16%, a contrast of 4 points by the unrounded values.", "Between 0.5 and 5 eV, a small sphere of it in water absorbs with its most prominent peak at 0.62 eV, where its cross-section for each volume is 30 μm² per μm³ and ε is −3.5 + 0.77i for the polarisation that absorbs most. The sphere's plasmon needs ε₁ near −3.5 and a small ε₂.", "From 0.3 eV, the lowest energy that is looked at, to 0.79 eV the crystal is hyperbolic: ε₁ is negative for one polarisation and positive for another, and in both larger in size than ε₂. The loss matters least at 0.50 eV, where ε is −7.9 + 1.5i along c and 4.0 + 0.14i perpendicular to the bc plane. Its upper end is set by the negative ε₁, and just beyond it ε is −0.26 + 0.30i at 3° from c.", "The remaining notes are on the crystal's structure and ground state.", "The ground state's bands, in r²SCAN, touch or overlap only slightly, and that functional can close a real gap."]}, "run_times": {"this_property": ["r²SCAN single point with independent-particle optics (20 atoms, 224 k-points, 112-point k-mesh for the optics, 195 bands, k·p interpolation between the k-points): 79 s on 16 vCPUs (Intel Xeon)."]}}